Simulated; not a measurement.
{"formula": "Ca2La3YTe6", "space_group": "C2/m", "property": "plasma frequency and Fermi velocity", "method": {"name": "r²SCAN+rVV10", "program": "The DFT code and BoltzTraP2 26.3.1", "known_error": "In our tests on 28 metals, its plasma frequencies missed the measured ones by 13% in the median and were mostly too high, most of all in the magnets Fe and FeSn, at 1.7 and 2.6 times the measured."}, "notes": ["BoltzTraP2 interpolated the bands from 3312 irreducible k-points. The sums over the Fermi surface are at 300 K, without spin–orbit coupling. The plasma frequency is Drude's, unscreened. All electrons are taken to have one mean free path λ, which isn't calculated. Correlations that make electrons heavier are left out."], "structure": {"cell": {"a": 7.751, "b": 13.421, "c": 7.842, "beta": 109.23}, "sites": [["Ca", "4g", 0, 0.1663, 0], ["La", "2c", 0, 0, 0.5], ["La", "4h", 0, 0.3299, 0.5], ["Y", "2b", 0, 0.5, 0], ["Te", "4i", 0.2492, 0, 0.2392], ["Te", "8j", 0.2434, 0.3347, 0.2343]], "relaxed_in": "r²SCAN+rVV10", "starting_structure": "a calculated one from the Alexandria database"}, "values": {"plasma_frequency_eV": 3.48, "rms_fermi_velocity_1e5_m_per_s": 5.54, "resistivity_times_mean_free_path_1e-16_ohm_m2": 23.6, "lowest_plasma_frequency_eV": 3.14, "highest_plasma_frequency_eV": 3.68, "resistivity_times_mean_free_path_along_best_axis_1e-16_ohm_m2": 21.7, "resistivity_times_mean_free_path_along_worst_axis_1e-16_ohm_m2": 27.9}, "ground_state": {"method": "r²SCAN+rVV10", "program": "dft", "energy_above_hull_meV_per_atom": 31, "magnetic_order": "none"}, "notes_on_the_results": {"notes": ["The plasma frequency is 3.68 eV at 6° from [101], 3.61 along b and 3.14 at 5° from [10−1], with a root mean square of 3.48. On their own k-mesh, these sums have 0.49 states per eV and atom at the Fermi level.", "The resistivity times λ is 21.7 × 10⁻¹⁶ Ω m² at 4° from [101], 22.2 along b and 27.9 at 4° from [10−1], with a harmonic mean of 23.6."]}, "run_times": {"this_property": ["r²SCAN+rVV10 single point with band energies, 11 runs (12 atoms, 5×5×5 k-mesh): from 25 s (bands at 165 k-points) to 3.3 min (bands at 1,233 k-points) on 16 vCPUs (Intel Xeon), summing to 15 min.", "BoltzTraP2, band interpolation and Boltzmann transport, 4 runs (12 atoms, 6 bands): from 5 s (64 irreducible k-points) to 8 s (1,233 irreducible k-points) on 4 vCPUs (Intel Xeon), summing to 24 s.", "BoltzTraP2, band interpolation and Boltzmann transport (12 atoms, 6 bands, 3,312 irreducible k-points): 39 s on 32 vCPUs (AMD EPYC).", "Together these used 4.4 vCPU-hours."]}}